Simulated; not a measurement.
{"formula": "Sr2ScIrO6", "space_group": "C2/m", "property": "electronic permittivity and Born charges", "method": {"name": "HSE06 perturbation theory, with the ions held, on the structure from r²SCAN", "program": "dft", "known_error": "In our tests of HSE06 on 15 magnetic insulators, beside four in which it gave no value or didn't finish, the electronic permittivity was typically 6% from the measured one, and no crystal's mean error was much over 10%, except in two compounds of Eu, whose values were 20 and 51% too high, but no tested crystal had a moment on a 4d or 5d metal."}, "notes": ["HSE06, or a U, can also open a gap in a crystal that is really a metal, and an insulator's response then doesn't apply to it.", "The remaining notes are on the crystal's structure and ground state.", "Without a U, r²SCAN can turn an insulating oxide or halide with moments into a metal.", "The magnetic orders were compared without spin–orbit coupling, which is strong on Ir, and can change which is lowest.", "r²SCAN can give a metal moments that are too large, or that the real one lacks, and can choose the wrong order."], "caution": "Some of these results are doubtful; see the notes after them.", "structure": {"cell": {"a": 9.757, "b": 5.629, "c": 5.68, "beta": 125.43}, "sites": [["Sr", "4i", 0.2491, 0, 0.746], ["Sc", "2a", 0, 0, 0], ["Ir", "2d", 0, 0.5, 0.5], ["O", "4i", 0.2573, 0, 0.2042], ["O", "8j", 0.0279, 0.2563, 0.2854]], "relaxed_in": "r²SCAN", "starting_structure": "a calculated one from the Materials Project"}, "values": {"electronic_permittivity": null, "refractive_index": null, "principal_refractive_indices": null, "birefringence": null, "reflectance_below_the_gap": null, "electronic_polarisability_Å3_per_formula_unit": null, "electronic_permittivity_tensor": null, "born_charges_e": null}, "ground_state": {"method": "r²SCAN", "program": "dft", "energy_above_hull_meV_per_atom": 0, "magnetic_order": "ferromagnetic"}, "notes_on_the_results": {"notes": ["No permittivity is given. In HSE06 this magnet came out with no gap, or almost none. Its states weren't searched in that functional, so that needn't be the lowest.", "The crystal has no gap in r²SCAN, and a separate run found one of 0.55 eV in HSE06. That gap is without spin–orbit coupling, which could narrow or close it.", "The remaining notes are on the crystal's structure and ground state.", "By the formula's charges, its Ir has four 5d electrons, and in an octahedron spin–orbit coupling usually leaves such an ion with no moment (J = 0). So the real crystal may well have no moments on Ir, and no order of them. In our tests K₂OsBr₆ and Ba₂YIrO₆ kept their moments even with the coupling, though both are really non-magnetic (Warzanowski et al., doi:10.1103/PhysRevB.108.125120, 2023; and Hammerath et al., arXiv:1707.06027, 2017)."]}, "run_times": {"this_property": ["HSE06 single point (10 atoms, 4×4×4 k-mesh, spin-polarised): 23 s on 16 vCPUs (AMD EPYC)."]}}